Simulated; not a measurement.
{"formula": "InGa7O12", "space_group": "P-1", "property": "point defect", "of": {"defect": "interstitial In"}, "method": {"name": "HSE06 supercell at one k-point, with the atoms held where r²SCAN left them after a search in PBEsol, and corrected for its size", "program": "VASP 6.6.1, with our DFT code for the band gap and the permittivities, and pydefect 0.10.1 for the correction", "known_error": "This sort of defect wasn't checked systematically, but donors' levels deeper than 0.1 eV were 0.3 eV from measured ones on average, and anion vacancies' 0.5 eV."}, "notes": ["Charges from +3 to +1 were calculated, in a supercell of 120 atoms whose images lie 9.9 Å apart. There, at one mean-value k-point, away from Γ, VASP relaxed nine defect structures with PBEsol, and then, with r²SCAN, the best at each charge that the defect held. A relaxation stops, often at its first step in the second functional, once it is predicted to gain under 4 meV more in the first or 8 meV in the second, and that gain is counted. One that runs out of steps may have up to 50 meV left. The size correction (after Kumagai and Oba) uses a static permittivity of 9.9 to 12.3 by axis.", "Each charge's spin was chosen in PBEsol, at a k-point that splits degenerate levels, so a higher one may be the true one. Only its likeliest places were calculated, so a lower one may have been missed. Only the nearest neighbours are listed, so longer bonds may be left out.", "The remaining notes are on the crystal's structure and ground state.", "The gap in r²SCAN is typically 20 to 30% too narrow, by our tests."], "caution": "Some of these results are doubtful; see the notes after them.", "values": {"host_band_gap_eV": 3.94, "stable_charges": [3, 2, 1, 0], "further_charges_may_be_stable": true, "transition_levels": [{"charges": "+3/+2", "above_valence_band_eV": 3.27, "below_conduction_band_eV": 0.66}, {"charges": "+2/+1", "above_valence_band_eV": 3.35, "below_conduction_band_eV": 0.59}, {"charges": "+1/0", "above_valence_band_eV": 3.91, "below_conduction_band_eV": 0.03, "kind": "shallow donor"}]}, "structure": {"cell": {"a": 7.648, "b": 7.747, "c": 8.508, "alpha": 72.23, "beta": 75.52, "gamma": 67.08}, "sites": [["In", "2i", 0.0227, 0.2895, 0.2882], ["Ga", "2i", 0.0923, 0.0959, 0.7071], ["Ga", "2i", 0.1645, 0.6662, 0.0469], ["Ga", "2i", 0.2274, 0.4593, 0.4589], ["Ga", "2i", 0.2801, 0.0402, 0.0355], ["Ga", "2i", 0.3498, 0.8414, 0.4509], ["Ga", "2i", 0.4175, 0.4071, 0.7948], ["Ga", "2i", 0.4774, 0.2107, 0.2099], ["O", "2i", 0.0352, 0.3173, 0.536], ["O", "2i", 0.0561, 0.2724, 0.0384], ["O", "2i", 0.1259, 0.8711, 0.1334], ["O", "2i", 0.1369, 0.8988, 0.6093], ["O", "2i", 0.2163, 0.4606, 0.6877], ["O", "2i", 0.2259, 0.4456, 0.2201], ["O", "2i", 0.3023, 0.0197, 0.8104], ["O", "2i", 0.3021, 0.0537, 0.2687], ["O", "2i", 0.3708, 0.6182, 0.8786], ["O", "2i", 0.3724, 0.6361, 0.3702], ["O", "2i", 0.4452, 0.2248, 0.4411], ["O", "2i", 0.4649, 0.1912, 0.973]], "relaxed_in": "r²SCAN", "starting_structure": "an ordered model of a disordered alloy, made by putting other elements into a structure from the Materials Project or the Crystallography Open Database and relaxing it with the learned potential PET-OMat"}, "ground_state": {"method": "r²SCAN", "program": "our DFT code", "energy_above_hull_meV_per_atom": 7, "magnetic_order": "none"}, "notes_on_the_results": {"notes": ["VASP then ran HSE06 on three of the defect's structures and on the perfect cell, with the atoms held. Those are the states that were stable in r²SCAN or might become so, and the hybrid hasn't tested any other charge. The valence-band top is the perfect cell's highest level, moved by r²SCAN's step from its k-point to the true top, and the gap of 3.9 eV is HSE06's by our DFT code.", "As the Fermi level rises through the gap, the defect's charge goes from +3 to +2, then +1, then 0. (+3/+2) lies 3.27 eV above the valence-band top and 0.66 eV below the conduction-band bottom. (+2/+1) lies 3.35 eV above the valence-band top and 0.59 eV below the conduction-band bottom. (+1/0) is shallow: no supercell had that charge, and a hydrogen-like model with a calculated band mass of 0.26 free-electron masses binds it by roughly 0.03 eV. No negative state was found to be stable in the gap.", "Counting from the valence-band top, the study from r²SCAN's energies, in the same gap, has (+3/+2) at 3.23 eV; (+2/+1) at 3.28 eV; (+1/0) shallow, about 0.03 eV from the conduction-band bottom by a hydrogen-like model. Not all of that study's levels are settled.", "At a charge of +3, it has 5 O at 1.97 to 2.36 Å, and one Ga atom has moved 1.5 Å away from it. At a charge of +2, with one unpaired electron and 37% of the atoms' spin on one In and two O, it has 4 O at 2.03 to 2.15 Å, and one In atom has moved 0.9 Å away from it. At a charge of +1, it has 4 O at 2.12 to 2.26 Å, and one In atom has moved 0.7 Å away from it.", "No run was made at a charge of 0, so a deeper state there isn't ruled out. No run was made at a negative charge, since the search stops where PBEsol shows no level of the defect's own for more electrons, so such a state isn't ruled out. Not every starting structure settled in the search for a distortion that traps an electron at a charge of +3, so a lower state at a charge of +2 may have been missed.", "A shallow level's depth isn't the hybrid's own, since the model takes its mass and permittivity from the study in r²SCAN. The charge +2 is stable by only 0.04 eV, which is within this method's error, so it may not be stable at all. HSE06 often makes so wide a gap too narrow, by a few tenths of an eV or, in the widest, by over 2 eV, so levels may lie further from one edge or both than is given, and one just inside the true gap may be missed."]}, "run_times": {"this_property": ["Our DFT code, r²SCAN single point (40 atoms, 3×3×3 k-mesh): 18 s on 4 vCPUs (Intel Xeon 6975P-C).", "Our DFT code, HSE06 single point (40 atoms, 3×3×3 k-mesh): 2.3 min on 32 vCPUs (AMD EPYC).", "Our DFT code, r²SCAN single point with band energies (40 atoms, 48 k-points, bands at 4 k-points): 41 s on 4 vCPUs (Intel Xeon 6975P-C).", "Our DFT code, r²SCAN DFPT Γ-point phonons, permittivity and Born charges with their ground state (40 atoms, 48 k-points, further k-points of its own for the field's response): 7.9 min on 16 vCPUs (AMD EPYC).", "pydefect, finite-size charge corrections, 18 runs: 2 to 7 s each on 4 vCPUs, summing to 50 s.", "Its runs, timed or not, include those on the perfect crystal, and the semilocal search for the defect's structures."]}}